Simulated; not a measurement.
{"formula": "In2WO6", "space_group": "P4_2/mnm", "property": "Seebeck coefficient against doping and temperature", "of": {"carriers": "electrons"}, "method": {"name": "Boltzmann equation at a constant relaxation time, on r²SCAN's bands with spin–orbit coupling", "program": "The DFT code and BoltzTraP2 26.3.1", "known_error": "In our only tests with gaps over 1 eV in r²SCAN, on three oxides and TiCoSb, whose gaps reach 2.2 eV, it fell short of all 14 measured coefficients, typically by a third. Our checks add no k-points between the lines that a note describes, so a value can occasionally be off by several times what they show, above all where many bands cross near an edge, as in a supercell."}, "notes": ["Each mass is that of one parabolic band with as many electrons and the same conductivity or Seebeck coefficient.", "The values without an axis are for grains of all orientations side by side.", "While one sign of carrier conducts, the coefficient depends on how the relaxation time changes with energy, and not on its length. The second set of values has scattering in proportion to the density of states, which in doped crystals missed measurements by more, nearly always falling short, and sometimes had the wrong sign.", "The highest power factor is sought among the dopings of 10¹⁷ to 10²¹ per cm³ that give the coefficient the carriers' own sign, and leave the Fermi level within 0.5 eV of the gap.", "Doping only moves the Fermi level in the static crystal's bands, which is crude at 10²¹ per cm³. Phonon drag and polarons are left out, and whether the crystal can be so doped or so heated isn't calculated.", "The remaining notes are on the crystal's structure and ground state.", "The gap in r²SCAN is typically 20 to 30% too narrow, by our tests."], "structure": {"cell": {"a": 4.817, "c": 9.561}, "sites": [["In", "4e", 0, 0, 0.3355], ["W", "2a", 0, 0, 0], ["O", "4f", 0.2829, 0.2829, 0], ["O", "8j", 0.3117, 0.3117, 0.3504]], "relaxed_in": "r²SCAN", "starting_structure": "a calculated one from the Alexandria database"}, "values": {"net_doping_per_cm3": [1e+18, 1e+19, 1e+20, 1e+21], "seebeck_coefficient_microvolt_per_K": {"300 K": [-447, -254, -95, -26], "600 K": [-542, -346, -164, -54], "900 K": [-601, -404, -216, -80]}, "seebeck_coefficient_with_scattering_by_density_of_states_microvolt_per_K": {"300 K": [-397, -206, -57, 4], "600 K": [-484, -288, -110, 5], "900 K": [-536, -339, -151, -5]}, "seebeck_coefficient_by_axis_microvolt_per_K": {"a": {"300 K": [-444, -251, -91, -20], "600 K": [-536, -340, -158, -47], "900 K": [-593, -396, -208, -74]}, "c": {"300 K": [-449, -256, -97, -29], "600 K": [-546, -350, -169, -58], "900 K": [-607, -410, -222, -84]}}, "conductivity_over_relaxation_time_1e18_per_ohm_m_s": {"300 K": [0.043, 0.42, 3.9, 27], "600 K": [0.039, 0.39, 3.7, 25], "900 K": [0.035, 0.35, 3.3, 23]}, "conductivity_over_relaxation_time_by_axis_1e18_per_ohm_m_s": {"a": {"300 K": [0.028, 0.28, 2.5, 15], "600 K": [0.025, 0.25, 2.3, 14], "900 K": [0.022, 0.22, 2.0, 13]}, "c": {"300 K": [0.071, 0.71, 6.8, 51], "600 K": [0.067, 0.67, 6.4, 48], "900 K": [0.062, 0.61, 5.9, 44]}}, "undoped_seebeck_coefficient_microvolt_per_K": {"900 K": -748}, "undoped_seebeck_coefficient_with_scattering_by_density_of_states_microvolt_per_K": {"900 K": -1093}, "undoped_seebeck_coefficient_by_axis_microvolt_per_K": {"a": {"900 K": -457}, "c": {"900 K": -1014}}, "undoped_conductivity_over_relaxation_time_1e18_per_ohm_m_s": {"900 K": 2e-05}, "undoped_conductivity_over_relaxation_time_by_axis_1e18_per_ohm_m_s": {"a": {"900 K": 1.5e-05}, "c": {"900 K": 3.2e-05}}, "undoped_carriers_of_each_sign_per_cm3": {"900 K": 470000000000000.0}, "fermi_level_above_the_conduction_band_bottom_eV": {"300 K": [-0.07, 0.0, 0.1, 0.39], "600 K": [-0.2, -0.07, 0.08, 0.38], "900 K": [-0.35, -0.17, 0.03, 0.35]}, "conductivity_mass_in_electron_masses": {"300 K": [0.66, 0.67, 0.72, 1.1], "600 K": [0.72, 0.73, 0.77, 1.1], "900 K": [0.8, 0.81, 0.85, 1.2]}, "seebeck_mass_in_electron_masses": {"300 K": [0.7, 0.7, 0.73, 0.86], "600 K": [0.73, 0.73, 0.75, 0.92], "900 K": [0.77, 0.77, 0.79, 0.93]}, "highest_power_factor_over_relaxation_time_1e10_W_per_m_K2_s": {"300 K": 3.7, "600 K": 10, "900 K": 18}, "doping_at_that_power_factor_per_cm3": {"300 K": 5e+19, "600 K": 2e+20, "900 K": 3e+20}, "seebeck_coefficient_at_that_power_factor_microvolt_per_K": {"300 K": -135, "600 K": -134, "900 K": -142}, "gap_of_these_bands_eV": 2.03}, "ground_state": {"method": "r²SCAN", "program": "dft", "energy_above_hull_meV_per_atom": 23, "magnetic_order": "none"}, "notes_on_the_results": {"notes": ["The bands have a gap of 2.03 eV, against a gap of 2.04 eV without spin–orbit coupling.", "Within 0.3 eV of their bottom, the conduction bands have minima at Γ (one valley).", "The sums count the calculated bands' states within 1.2 eV of the band edges, with BoltzTraP2's limit on the Fermi function's argument (fd._FD_XMAX) set to 60. For the second set, our script finds the mean squared velocity at each energy in bins of 0.005 meV, on up to eight randomly shifted k-meshes.", "BoltzTraP2 interpolated the bands from 239 k-points that symmetry leaves distinct, and misses further points near the edges by about 1 meV. The crystal's lattice planes lie up to 9.6 Å apart, so each k-point near a band edge was put on a line of 12 across the zone, at right angles to those planes. As a check, the sums were repeated with lines of half as many, and with a Fourier series that is smoother from one line to the next, each time with other random shifts. That changes the given tables of Seebeck coefficients and conductivities by 4% or less, with a coefficient's size taken as at least 86 μV/K and at most 500.", "The undoped values hang on the gap, and the coefficient above all on the assumption that electrons and holes have the same relaxation time. At 900 K they hold only for a perfect crystal, since a real one's defects can outnumber so few carriers. At 300 and 600 K so few carriers cross the gap that they aren't given.", "The remaining notes are on the crystal's structure and ground state.", "The crystal lies 23 meV per atom above another structure of this formula, one built by analogy with a form of Fe₂WO₆, in space group Pbcn."]}, "run_times": {"this_property": ["r²SCAN+SOC single point with band energies, 3 runs (18 atoms, 75 k-points): from 12 s (bands at 20 k-points) to 20 s (bands at 49 k-points) on 16 vCPUs (AMD EPYC), summing to 47 s.", "r²SCAN+SOC single point with band energies (18 atoms, 75 k-points, bands at 170 k-points): 32 s on 16 vCPUs (Intel Xeon).", "BoltzTraP2, band interpolation and Boltzmann transport, 3 runs (18 atoms, 13 bands): from 11 s to 18 s (both of those: 239 irreducible k-points) on 4 vCPUs (AMD EPYC), summing to 40 s.", "BoltzTraP2, band interpolation and search for valleys (18 atoms, 13 bands, 75 irreducible k-points): 2 s on 4 vCPUs (AMD EPYC).", "Together these used 24 vCPU-minutes."]}}